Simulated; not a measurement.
{"material": "amorphous In₄₁Si₂₄Sn₂₃Mg₁₂ oxide", "family": "amorphous oxide semiconductors", "design": {"base": "In", "second": "Mg", "second_percent": 12, "third": "Si", "third_percent": 24, "fourth": "Sn", "fourth_percent": 23}, "nominal_atomic_percent": {"In": 15.33, "Mg": 4.49, "O": 62.62, "Si": 8.97, "Sn": 8.6}, "method": "One cell of this glass, which learned potentials quenched from the melt and DFT then relaxed. One cell's values scatter about the glass's. Springs kept the hot anions from pairing. So fast a quench leaves more disorder than a real glass has, and the composition may really crystallise or unmix. VASP then calculated the cells in r²SCAN+rVV10 at one k-point, without spin. A cell counts as relaxed if no force is over 0.15 eV/Å. A learned potential proposes how the ions follow a strain or a field, and directions in which it slides are pinned. That can leave one cell's modulus a fifth too high. The moduli are Voigt's averages, an upper bound. Neighbours are counted within 1.32 times the cation's usual distance to its three nearest anions, and their means are over the cations. The mean bond length averages each kind of bond's median. The formation energy is from the elements' crystals and molecules, whose runs had their own cutoff and k-meshes, with no correction. The electrons' responses are plain r²SCAN's. The spectrum is of independent electrons on a finer mesh, with the empty bands raised by HSE06's shift. Tauc's line is fitted where α is 30,000 to 200,000 per cm, and no gap is given where it ends well below the cells' lowest transitions. The index is at 633 nm, from ε∞ in a finite field, with that spectrum's dispersion.", "check_against_measurements": {"summary": "Against measurements on dense films and bulk glasses of oxides and oxynitrides, this method's mean error, and its root-mean-square error in a change, were: density 1% low and 5% (45 cases); Young's modulus 18% low and 21% (29 cases); index 1% high and 3% (34 cases); dielectric constant κ 3% low and 37% (76 cases); Tauc gap 13% low and 23% (31 cases, and 1 with no value). Over amorphous materials of all sorts, they were 1% high and 2% for 50 bond lengths, and 1% high and 13% for 53 coordination numbers. No formation energy or thermal conductivity was compared.", "properties": {"density": {"bar": "met", "least_change_taken_as_resolved": "12%"}, "Young's modulus": {"bar": "missed, with an error in a change of 21% (23% among films), against a bar of 11% and 64% for predicting no change", "least_change_taken_as_resolved": "26%"}, "refractive index": {"bar": "missed, with an error in a change of 4.1% among films, against a bar of 3.5% and 19% for predicting no change", "least_change_taken_as_resolved": "7%"}, "dielectric constant κ": {"bar": "missed, with an error in a change of 37% (45% among films), against a bar of 15% and 90% for predicting no change", "least_change_taken_as_resolved": "57%"}, "mean bond length": {"bar": "missed, with an error in a change of 2.7% among films, against a bar of 2% and 22% for predicting no change", "least_change_taken_as_resolved": "4%"}, "mean coordination number": {"bar": "missed, with an error in a change of 13% (15% among films), against a bar of 10% and 69% for predicting no change", "least_change_taken_as_resolved": "17%"}}}, "atoms_in_the_cell": {"In": 16, "Mg": 4, "O": 64, "Si": 9, "Sn": 9}, "density_g_per_cm3": 5.325, "youngs_modulus_gpa": 90.699, "mean_coordination": 5.237, "mean_bond_length_angstrom": 2.017, "formation_energy_ev_per_atom": -2.168, "static_dielectric_constant": 12.475, "refractive_index": 1.883, "bulk_modulus_gpa": 83.02, "shear_modulus_gpa": 34.41, "electronic_dielectric_constant": 3.423, "hse06_gap_between_levels_at_gamma_ev": 3.07, "failures": [], "structure_from_the_learned_potential": {"cubic_cell_side_angstrom": 11.055, "positions_angstrom": {"In": [[10.603, 0.327, 8.399], [0.228, 8.965, 1.361], [8.67, 8.53, 9.842], [4.64, 1.546, 4.816], [3.262, 5.371, 1.694], [3.646, 8.604, 0.559], [5.807, 6.197, 3.491], [0.234, 6.202, 4.148], [6.058, 5.456, 10.78], [1.32, 8.961, 9.025], [8.014, 2.117, 8.413], [0.774, 3.289, 2.907], [6.223, 6.89, 6.75], [6.469, 2.615, 1.982], [2.159, 1.679, 7.235], [10.418, 3.469, 6.151]], "Mg": [[8.464, 6.727, 1.318], [4.014, 9.791, 5.893], [1.055, 5.697, 7.475], [6.232, 0.245, 10.844]], "O": [[9.592, 5.967, 2.731], [7.59, 4.966, 4.193], [2.759, 9.22, 4.433], [2.222, 4.071, 0.396], [6.29, 7.868, 4.632], [10.43, 4.67, 7.893], [3.166, 10.306, 1.865], [8.107, 6.453, 10.375], [7.42, 5.269, 7.252], [1.085, 7.757, 2.956], [7.95, 3.809, 9.844], [9.306, 7.213, 8.189], [8.32, 3.832, 1.861], [1.554, 10.893, 8.25], [3.711, 7.504, 2.503], [4.627, 4.47, 9.389], [1.541, 5.738, 9.509], [0.474, 10.323, 2.967], [5.25, 10.477, 4.499], [0.712, 7.681, 7.413], [5.601, 6.925, 8.952], [9.98, 3.783, 4.05], [0.156, 1.736, 6.854], [5.809, 2.093, 6.714], [4.752, 8.282, 6.808], [4.202, 4.838, 3.45], [3.25, 2.957, 5.695], [8.561, 0.248, 7.606], [9.301, 8.439, 1.096], [1.468, 5.099, 2.792], [8.402, 2.915, 6.518], [10.64, 4.298, 10.761], [3.827, 1.886, 8.519], [5.348, 5.247, 5.661], [3.339, 1.47, 3.004], [3.01, 5.589, 7.273], [10.338, 10.899, 0.985], [4.948, 9.779, 10.444], [7.61, 9.987, 10.826], [7.273, 8.992, 7.968], [4.029, 6.495, 0.067], [6.221, 2.652, 4.087], [2.555, 6.727, 4.807], [9.701, 1.782, 9.576], [7.082, 9.512, 2.761], [0.621, 1.446, 3.708], [6.604, 6.245, 1.612], [10.413, 9.555, 9.454], [2.936, 0.412, 5.61], [7.796, 1.476, 0.737], [3.209, 1.358, 0.257], [1.728, 3.115, 9.254], [10.691, 2.17, 1.595], [6.24, 1.354, 9.223], [7.551, 9.986, 5.453], [1.644, 8.533, 0.027], [9.109, 0.459, 3.092], [10.016, 6.823, 5.624], [3.251, 8.192, 9.041], [5.101, 3.705, 0.771], [5.435, 0.782, 1.529], [1.036, 4.724, 5.598], [4.906, 10.77, 7.551], [9.683, 9.252, 6.693]], "Si": [[8.196, 9.904, 6.907], [5.206, 1.247, 7.983], [1.109, 4.308, 10.196], [3.828, 0.713, 1.589], [10.226, 7.738, 6.915], [6.538, 9.496, 4.275], [2.573, 7.83, 3.637], [8.852, 4.615, 3.215], [10.608, 0.664, 2.483]], "Sn": [[2.112, 11.025, 3.814], [5.142, 8.986, 8.636], [3.617, 2.981, 10.287], [8.8, 5.344, 8.774], [6.806, 3.804, 5.737], [3.578, 6.194, 9.071], [9.309, 2.779, 0.207], [3.233, 4.911, 5.382], [8.412, 10.377, 1.544]]}}, "structure_relaxed_by_dft": {"cubic_cell_side_angstrom": 11.01, "positions_angstrom": {"In": [[10.575, 0.345, 8.466], [0.264, 9.036, 1.256], [8.646, 8.507, 9.78], [4.622, 1.514, 4.802], [3.246, 5.268, 1.655], [3.679, 8.533, 0.594], [5.731, 6.232, 3.438], [0.238, 6.237, 4.031], [6.059, 5.402, 10.707], [1.357, 8.907, 8.962], [7.963, 2.127, 8.436], [0.825, 3.299, 3.216], [6.287, 6.867, 6.703], [6.415, 2.62, 1.979], [2.12, 1.673, 7.209], [10.323, 3.399, 6.127]], "Mg": [[8.422, 6.773, 1.324], [4.001, 9.723, 5.899], [1.032, 5.667, 7.382], [6.188, 0.238, 10.813]], "O": [[9.521, 5.967, 2.725], [7.496, 4.967, 4.162], [2.726, 9.159, 4.465], [2.193, 4.04, 0.317], [6.334, 7.844, 4.617], [10.401, 4.632, 7.826], [3.157, 10.222, 1.879], [8.126, 6.46, 10.345], [7.451, 5.241, 7.217], [1.151, 7.767, 2.844], [7.859, 3.83, 9.839], [9.31, 7.177, 8.135], [8.257, 3.844, 1.84], [1.568, 10.855, 8.255], [3.812, 7.471, 2.556], [4.598, 4.409, 9.323], [1.513, 5.733, 9.423], [0.48, 10.321, 2.913], [5.212, 10.42, 4.479], [0.746, 7.659, 7.332], [5.614, 6.854, 8.924], [9.847, 3.751, 4.067], [0.11, 1.688, 6.855], [5.755, 2.076, 6.686], [4.771, 8.207, 6.766], [4.173, 4.791, 3.434], [3.223, 2.914, 5.65], [8.519, 0.236, 7.671], [9.292, 8.469, 1.12], [1.385, 5.088, 2.64], [8.33, 2.852, 6.507], [10.543, 4.324, 10.645], [3.786, 1.836, 8.487], [5.317, 5.221, 5.674], [3.267, 1.45, 2.999], [2.962, 5.517, 7.219], [10.299, 10.977, 0.966], [4.95, 9.705, 10.414], [7.597, 9.973, 10.751], [7.268, 8.916, 7.905], [3.997, 6.442, 0.064], [6.202, 2.617, 4.072], [2.497, 6.657, 4.75], [9.664, 1.824, 9.588], [7.057, 9.497, 2.733], [0.573, 1.416, 3.848], [6.569, 6.235, 1.575], [10.417, 9.499, 9.473], [2.923, 0.383, 5.631], [7.758, 1.471, 0.755], [3.152, 1.312, 0.241], [1.673, 3.094, 9.145], [10.703, 2.263, 1.712], [6.186, 1.364, 9.216], [7.529, 10.013, 5.431], [1.702, 8.503, 11.005], [9.056, 0.491, 3.1], [10.014, 6.796, 5.561], [3.268, 8.129, 8.942], [5.023, 3.695, 0.783], [5.38, 0.79, 1.532], [1.018, 4.59, 5.416], [4.92, 10.69, 7.534], [9.663, 9.234, 6.652]], "Si": [[8.179, 9.889, 6.88], [5.177, 1.222, 7.957], [1.07, 4.297, 10.095], [3.771, 0.69, 1.59], [10.208, 7.719, 6.855], [6.533, 9.478, 4.254], [2.594, 7.795, 3.612], [8.775, 4.616, 3.206], [10.561, 0.73, 2.517]], "Sn": [[2.08, 10.962, 3.855], [5.151, 8.908, 8.606], [3.566, 2.934, 10.222], [8.811, 5.317, 8.774], [6.769, 3.783, 5.713], [3.567, 6.138, 9.007], [9.306, 2.776, 0.293], [3.245, 4.868, 5.349], [8.389, 10.383, 1.525]]}}, "run_times": ["melt and quench on the learned potential PET-MAD-S 1.6 (with VASP's single points, to correct its pressure), 6 runs (96 to 104 atoms): 2,412 to 3,794 s each on 16 vCPUs (AMD EPYC).", "r²SCAN+rVV10 relaxation in VASP, 6 runs (96 to 104 atoms): 1,229 to 6,366 s each on 16 vCPUs (AMD EPYC).", "r²SCAN response to a field in VASP, 4 runs (96 to 104 atoms): 1,995 to 3,072 s each on 16 vCPUs (AMD EPYC).", "r²SCAN+rVV10 force constants in VASP, 4 runs (96 to 104 atoms): 692 to 1,119 s each on 16 vCPUs (AMD EPYC, Intel Xeon).", "r²SCAN+rVV10 elastic constants in VASP, 6 runs (96 to 104 atoms): 1,275 to 2,246 s each on 16 vCPUs (AMD EPYC, Intel Xeon).", "HSE06 levels in VASP, 4 runs (96 to 104 atoms): 214 to 324 s each on 16 vCPUs (AMD EPYC).", "r²SCAN optical spectrum in VASP, 4 runs (96 to 104 atoms): 1,355 to 2,183 s each on 16 vCPUs (AMD EPYC)."]}